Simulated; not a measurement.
{"fragment": "Hf(N(CH3)2)3(NH2)", "formula": "HfC6H20N4", "face": "HfN(100)", "about": "Part of a network of reactions for the thermal atomic layer deposition of HfN on itself. The slab was cut from the crystal at rev-vdW-DF2's lattice (a = 4.529 Å), and is 6.9 Å thick, with its lowest 50% of atoms held and Hf and N outermost. In rev-vdW-DF2 it had the lowest surface energy of 6 endings with the film's own formula, of 6 low-index faces that aren't polar, each in its smallest cell. In rev-vdW-DF2's tests of this slab with Cl, CO and an adatom, a finer k-mesh than the energies' moved an energy of adsorption by up to 0.02 eV (1.1%), a wider cell (where the site was the same) by 0.01 eV (0.6%), and more held layers by 0.07 eV (3.0%), where the percentages are of those energies' mean size. Its low work function can bring the program's warning of density in the vacuum, but 7.5 Å more vacuum moved the energies of NH₃, NH₂ and Br by at most 0.001 eV (0.1% of their binding). Vibrations are taken on a rigid slab, so by the reduced mass the stretch of a bond to one of its N, other than H's, can be a quarter or more too low.", "method": "Plane-wave PAW DFT. rev-vdW-DF2 made the structures and vibrations, from starts that learned potentials proposed, and r²SCAN+rVV10, optB88-vdW and RPBE are single points on those structures. optB88-vdW is close kin to rev-vdW-DF2, so their agreement shows little, and RPBE has no dispersion, so it binds large fragments too weakly. A star marks what is adsorbed. Each fragment is alone in its cell on a clean face, where a film that grows is crowded and rough. Energies are electronic, with no zero-point energy unless they say so. The slab is Hf60N60, with its lowest 60 atoms held, in a cell of 1.54 nm² by 27.5 Å, with a dipole correction. Its k-mesh is 2×2 shifted for structures and 3×3 shifted for energies, which are extrapolated from a Gaussian smearing of 0.2 eV. Each energy had a search for lower electronic states. rev-vdW-DF2's also tested for a magnet, and the other methods have spin only where it found one. Free molecules and solids were relaxed in rev-vdW-DF2 too, in cells and meshes of their own, and each method has one cutoff for them and the slab. Atoms count as bonded within 1.22 times the sum of their covalent radii plus 0.1 Å, and hollows of different stacking aren't told apart. Wavenumbers are with the slab held still, so by the reduced mass the stretch of a bond to one of its atoms is too low, by up to about half where that atom is much the lighter.", "search": "The learned potential PET-MAD relaxed 112 starts, which were made by docking it at random sites. It then tried 96 changes to the lowest. Another learned potential relaxed 144 more starts. DFT relaxed 3 of the proposed structures.", "known_errors": ["Against 9 binding energies of H, O and small molecules on Ru, Rh and Ir, derived from measurements, the mean absolute error was 0.33 eV (29% of the mean size) in rev-vdW-DF2, 0.49 (43%) in r²SCAN+rVV10, 0.33 (29%) in optB88-vdW and 0.29 (25%) in RPBE. In rev-vdW-DF2, all of them were too strong. RPBE's error is mostly that of NH₃ and two alkanes, which it binds too weakly or not at all. In rev-vdW-DF2, 7 differences between them of over 0.2 eV (0.61 on average) were 25% off, and 100% had the right sign. So rev-vdW-DF2 missed our pass mark (0.2 eV and 25%, with differences under 50% off and 85% right in sign). Trends between faces are barely tested. No measured case had a halogen, a precursor or a large ligand, or was on Mo or a compound.", "In all 26 whole reactions that were checked against tabulated enthalpies (of metal halides, carbonyls and RuO₄), all four methods put the way from the gaseous precursor to the film too far uphill, by a mean 1.6 to 1.9 eV a molecule (47% to 57% of the mean size). Their spread doesn't show this error, and how it's shared among the steps is unknown.", "A random 75 early fragments were searched again, about three times as hard and from another seed. In rev-vdW-DF2 that found a state over 0.1 eV lower (3% of a mean formation energy) in 6 of them, by at most 0.8 eV. The larger ones among them had had about 50 to 65 starts on PET-MAD, where later ones have 112."], "first_starts_that_became_something_else_on_PET-MAD": {"Hf(N(CH3)2)3* + NH2*": 2}, "formation_energy_eV": {"reaction": "Hf(solid) + 6 CH4(g) + 4 NH3(g) → Hf(N(CH3)2)3(NH2)* + 8 H2(g)", "rev-vdW-DF2": -0.21, "r²SCAN+rVV10": -0.27, "optB88-vdW": -0.81, "RPBE": 3.87, "range": "4.68 eV, 363% of their mean size (0.60 eV without RPBE)", "signs": "differ, but only by RPBE's"}, "in_rev-vdW-DF2": {"bonded": "Hf to 4 Hf and 1 N; N to 1 Hf (×3)", "bonds_to_the_slab_Å": {"Hf1–N(s)": [2.21], "Hf1–Hf(s)": [3.16, 3.21, 3.21, 3.32], "N6–Hf(s)": [2.31], "N24–Hf(s)": [2.31], "N29–Hf(s)": [2.27]}, "own_bonds_Å": {"Hf1–N6": 2.31, "C2–N6": 1.47, "N6–C7": 1.47, "Hf1–C11": 2.75, "Hf1–N15": 2.05, "C11–N15": 1.45, "N15–C16": 1.44, "Hf1–N24": 2.31, "C20–N24": 1.47, "N24–C25": 1.47, "Hf1–N29": 2.25}, "bader_charge_e": -0.69, "bader_charges_e": {"Hf1": 1.98, "C2": 0.31, "N6": -1.2, "C7": 0.3, "C11": 0.32, "N15": -1.16, "C16": 0.36, "C20": 0.3, "N24": -1.2, "C25": 0.31, "N29": -1.31}, "work_function_eV": {"clean": 2.87, "with_it": 2.62}, "d_band_centre_of_the_bonded_atoms_when_clean_eV": 1.44, "largest_move_of_a_slab_atom_Å": 0.16, "wavenumbers_cm-1": "50 60 72 75 89 97 115 129 162 165 178 185 202 214 227 242 246 252 258 282 286 299 305 316 327 339 349 405 410 428 472 480 495 504 623 660 896 900 910 1022 1023 1051 1056 1066 1066 1090 1090 1112 1114 1114 1162 1194 1195 1239 1363 1364 1381 1387 1391 1392 1412 1412 1416 1421 1429 1429 1438 1439 1442 1449 1462 1472 1516 2776 2776 2784 2802 2808 2819 2842 2846 2857 2860 2861 2882 2884 2956 2993 2996 3015 3015 3378 3445", "poses_and_their_eV_above_it_on_the_structures_mesh": [["Hf to 4 Hf and 1 N; N to 1 Hf (×3)", 0.0], ["Hf to 4 Hf and 1 N; N to 1 Hf (×3)", 0.52], ["Hf to 4 Hf and 1 N; N to 1 Hf (×3)", 0.56]], "structure_Å": "Hf1 0.00 0.00 2.24; C2 -2.73 -1.86 2.88; H3 -3.23 -2.84 2.70; H4 -2.71 -1.72 3.99; H5 -3.36 -1.08 2.44; N6 -1.38 -1.85 2.31; C7 -0.67 -3.01 2.89; H8 -0.66 -2.96 4.00; H9 -1.19 -3.96 2.62; H10 0.36 -3.06 2.53; C11 0.53 -0.32 4.91; H12 -0.40 0.24 4.66; H13 0.22 -1.18 5.54; H14 1.14 0.36 5.55; N15 1.23 -0.73 3.71; C16 2.44 -1.45 3.98; H17 3.16 -0.85 4.56; H18 2.93 -1.74 3.03; H19 2.25 -2.38 4.56; C20 2.33 2.02 2.90; H21 2.92 2.92 2.63; H22 2.30 1.98 4.00; H23 2.87 1.13 2.54; N24 0.98 2.09 2.31; C25 0.35 3.28 2.88; H26 0.23 3.20 3.98; H27 0.97 4.19 2.70; H28 -0.64 3.47 2.43; N29 -1.93 1.16 2.27; H30 -2.71 0.67 2.73; H31 -1.88 2.07 2.73; Hf(s) -1.32 -1.89 0.00; Hf(s) 1.85 -1.11 -0.07; Hf(s) -2.12 1.27 0.01; Hf(s) 1.05 2.05 0.00; N(s) -0.16 0.09 0.03"}, "run_times": ["a search for a fragment's poses with the learned potential PET-MAD (151 atoms): 1,229 s on 16 vCPUs (AMD EPYC).", "relaxations with a learned potential, and not DFT (151 atoms): 31 s on one shared H100.", "rev-vdW-DF2 relaxation of a slab, 4 runs (120 to 151 atoms): 125 to 2,077 s each on 16 vCPUs (AMD EPYC, Intel Xeon).", "a run of the DFT code that needed more memory, 2 runs (120 to 151 atoms): 345 to 521 s each on 16 vCPUs (AMD EPYC, Intel Xeon).", "rev-vdW-DF2 single point on a slab, with a search for lower electronic states, 2 runs (120 to 151 atoms): 1,102 to 1,173 s each on 32 vCPUs (Intel Xeon).", "r²SCAN+rVV10 single point on a slab, with a search for lower electronic states, 2 runs (120 to 151 atoms): 604 to 994 s each on 16 vCPUs (AMD EPYC, Intel Xeon).", "optB88-vdW single point on a slab, with a search for lower electronic states, 2 runs (120 to 151 atoms): 323 to 504 s each on 16 vCPUs (Intel Xeon).", "RPBE single point on a slab, with a search for lower electronic states, 2 runs (120 to 151 atoms): 226 to 378 s each on 16 vCPUs (Intel Xeon).", "rev-vdW-DF2 single point on a slab, with a search for lower electronic states (120 atoms): 122 s on 16 vCPUs (AMD EPYC).", "rev-vdW-DF2 force constants of an adsorbate by finite differences in the DFT code, 6 runs (151 atoms): 1,466 to 6,173 s each on 16 vCPUs (AMD EPYC, Intel Xeon)."]}